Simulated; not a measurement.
{"formula": "CdTiO3", "space_group": "Pnma", "property": "refractive index and optical absorption", "method": {"name": "r²SCAN by independent particles, moved to HSE06's gap, without excitons, local fields, phonons or spin–orbit coupling", "program": "dft", "known_error": "In our tests on 54 crystals with direct gaps over 1.2 eV, it missed the refractive index measured below the gap by 3% on average, while Abbe numbers were about a quarter too high, and absorption near the edge was often only half the measured."}, "notes": ["The onsets share the error of HSE06's gap. In our tests on 25 oxides of early transition metals to which it gave 2 to 4 eV, HSE06 missed the measured gap, mostly an edge of absorption, by 0.4 eV on average, and was usually too wide.", "The remaining notes are on the crystal's structure and ground state.", "A real form can lie above another if it is made at high pressure or temperature. DFT can also misrank two forms, as r²SCAN puts rutile above anatase, and hcp Co above bcc.", "The gap in r²SCAN is typically 20 to 30% too narrow, by our tests."], "caution": "The crystal's structure or ground state is in some doubt; see the notes after the results.", "structure": {"cell": {"a": 5.426, "b": 7.623, "c": 5.307}, "sites": [["Cd", "4c", 0.0405, 0.25, 0.4908], ["Ti", "4a", 0, 0, 0], ["O", "4c", 0.4713, 0.25, 0.5912], ["O", "8d", 0.2035, 0.5477, 0.7009]], "relaxed_in": "r²SCAN", "starting_structure": "a calculated one from the Materials Project"}, "values": {"refractive_index_at_long_wavelengths": 2.36, "electronic_permittivity": 5.58, "refractive_index_at_589_nm": 2.47, "refractive_index_at_589_nm_by_polarisation": {"along a": 2.48, "along b": 2.46, "along c": 2.47}, "birefringence_at_long_wavelengths": 0.016, "birefringence_at_589_nm": 0.022, "abbe_number": 17, "onset_of_direct_absorption_at_1_per_μm_eV": 3.94, "onset_above_band_gap_eV": 0.21, "onset_of_direct_absorption_at_10_per_μm_eV": 4.08, "direct_absorption_at_589_nm_per_μm": 0, "efficiency_of_an_ideal_solar_cell_0.5_μm_thick_by_direct_absorption_percent": 0.1}, "ground_state": {"method": "r²SCAN", "program": "dft", "energy_above_hull_meV_per_atom": 27, "magnetic_order": "none"}, "notes_on_the_results": {"notes": ["Every transition is moved up by 1.13 eV, which makes the least direct gap 3.73 eV, as in HSE06. That is also its band gap.", "The transition across r²SCAN's least direct gap, at Γ, is forbidden or nearly so: its Kane energy 2|p|²/m is under 0.01 eV. The first transition at that point whose mean Kane energy is 1 eV or more lies 0.34 eV higher.", "The polarisations' onsets lie close together: their spread, from where one reaches 1 per μm to where all do, is 0.08 eV.", "Up to 11 eV, the mean ε₂, smoothed by 0.1 eV, has a peak of 10 at 5.4 eV.", "The remaining notes are on the crystal's structure and ground state.", "The crystal lies 27 meV per atom above another structure of this formula, one from the Materials Project in space group R-3."]}, "run_times": {"this_property": ["HSE06 single point with band energies (20 atoms, 54 k-points, bands at 9 k-points): 30 s on 16 vCPUs (AMD EPYC).", "r²SCAN single point with independent-particle optics (20 atoms, 90 k-points, 172 bands, k·p interpolation between the k-points): 2.5 min on 4 vCPUs (AMD EPYC).", "r²SCAN single point with independent-particle optics (20 atoms, 90 k-points, 1 k-point for the optics, 50 empty bands): 27 s on 4 vCPUs (AMD EPYC).", "Together these used 20 vCPU-minutes."]}}